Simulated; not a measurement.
{"formula": "K3LiCr2Cl9", "space_group": "P-3m1", "property": "band gap", "method": {"name": "HSE06, without phonons or spin–orbit coupling", "program": "dft", "known_error": "In our tests on 44 magnetic insulators of 3d metals, HSE06 missed the measured gap, mostly an edge of absorption, by 0.7 eV on average, and was usually too wide."}, "notes": ["The least direct gap is taken within one spin.", "HSE06 can hold up moments and open a false gap in a compound that is really a metal, as many with one d electron or a mixed valence are.", "The remaining notes are on the crystal's structure and ground state.", "r²SCAN+U can choose the wrong magnetic order, or give one to a crystal that really has none."], "caution": "The crystal's structure or ground state is in some doubt; see the notes after the results.", "values": {"band_gap_eV": 0.55, "gap_type": "indirect, but nearly direct", "least_direct_gap_eV": 0.56, "least_direct_gap_at": "L", "sizes_of_the_largest_moments_within_atomic_spheres_μB": {"Cr": 3.12}}, "structure": {"cell": {"a": 6.943, "c": 8.529}, "sites": [["K", "1a", 0, 0, 0], ["K", "2d", "1/3", "2/3", 0.3476], ["Li", "1b", 0, 0, 0.5], ["Cr", "2d", "1/3", "2/3", 0.8304], ["Cl", "3e", 0.5, 0, 0], ["Cl", "6i", 0.1698, 0.8302, 0.6745]], "relaxed_in": "r²SCAN+U (U = 1 eV on Cr)", "starting_structure": "a calculated one from the Alexandria database"}, "ground_state": {"method": "r²SCAN+U", "program": "dft", "energy_above_hull_meV_per_atom": 33, "band_gap_eV": 0.31, "magnetic_order": "ferromagnetic", "kind_of_order_is_decided_in_this_method": false}, "notes_on_the_results": {"notes": ["Both edges belong to the majority spin.", "The remaining notes are on the crystal's structure and ground state.", "The magnetic order is undecided, since the lowest states are too close to rank with confidence.", "In its magnetic order, a distortion strains the crystal by up to 0.7% and shifts atoms by up to 0.06 Å, which is averaged out in the structure that is given."]}, "run_times": {"this_property": ["HSE06 single point with band energies, 2 runs (15 atoms, 18 k-points, bands at 7 k-points, spin-polarised): 34 to 50 s each on 16 vCPUs (Intel Xeon).", "PBEsol+U single point, 2 runs (15 atoms, 9 k-points, spin-polarised): 13 to 14 s each on 4 vCPUs (Intel Xeon).", "PBEsol+U search for the lowest filling of the orbitals (15 atoms, 9 k-points, spin-polarised, light settings): 66 s on 4 vCPUs (Intel Xeon).", "Together these used 29 vCPU-minutes."]}}